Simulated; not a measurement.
{"formula": "PrP3O9", "space_group": "C222_1", "property": "infrared spectrum", "method": {"name": "r²SCAN, from the harmonic vibrations at Γ and the Born charges", "program": "our DFT code", "known_error": "In our tests of r²SCAN on 200 measured infrared and Raman lines of 41 crystals, half of the frequencies were within 1.6% and nine in ten within 7%, soft ones worst, but no intensity was compared with a measurement; none of those tests used our PAW files with 4f in the core."}, "notes": ["By symmetry, the optical modes are 18A, seen in Raman spectra alone; and 20B1 + 19B2 + 18B3, seen in both Raman and infrared spectra.", "Only a few kinds of bond are examined in naming a mode's motion, so it may also stretch others.", "The lines are at their harmonic, transverse frequencies. Stability away from Γ wasn't calculated. Intensities are areas, averaged over directions and for a mole of the formula as it's written. A relative one has the largest as 100, and is null where symmetry forbids the line. Brackets give the direction of the field that is absorbed. Only the main shares of the kinetic energy are given.", "The remaining notes are on the crystal's structure and ground state.", "Pr is calculated as trivalent, with its 4f electrons held in the core, so their moment and levels are left out. Its PAW file is pslibrary's, regenerated with an added f projector that was set by agreement with VASP.", "Pr's filled 4f level can really lie above the anions' bands, and narrow the gap greatly.", "The gap in r²SCAN is usually too narrow, unless a real 4f level lies inside it."], "caution": "The crystal's structure or ground state is in some doubt; see the notes after the results.", "values": {"infrared_active_lines": 57, "strongest_line_cm-1": 1280, "its_intensity_km_per_mol": 1635, "total_intensity_km_per_mol": 10617, "highest_polar_longitudinal_frequency_cm-1": 1363, "lines": [{"frequency_cm-1": 40, "symmetry": "B2 (∥ b)", "relative_intensity": 0, "raman_active": true, "kinetic_energy": "O 92%"}, {"frequency_cm-1": 42, "symmetry": "B1 (∥ c)", "relative_intensity": 0, "raman_active": true, "kinetic_energy": "O 48%, Pr 31%, P 21%"}, {"frequency_cm-1": 49, "symmetry": "B1 (∥ c)", "relative_intensity": 0, "raman_active": true, "kinetic_energy": "O 88%"}, {"frequency_cm-1": 59, "symmetry": "B3 (∥ a)", "relative_intensity": 0, "raman_active": true, "kinetic_energy": "O 70%, P 30%"}, {"frequency_cm-1": 84, "symmetry": "A", "relative_intensity": null, "raman_active": true, "kinetic_energy": "Pr 51%, O 32%, P 16%"}, {"frequency_cm-1": 89, "symmetry": "B1 (∥ c)", "relative_intensity": 1, "raman_active": true, "kinetic_energy": "O 66%, P 20%"}, {"frequency_cm-1": 105, "symmetry": "B1 (∥ c)", "relative_intensity": 2, "raman_active": true, "kinetic_energy": "O 41%, Pr 39%, P 19%"}, {"frequency_cm-1": 108, "symmetry": "B2 (∥ b)", "relative_intensity": 0, "raman_active": true, "kinetic_energy": "Pr 73%, O 18%"}, {"frequency_cm-1": 125, "symmetry": "B3 (∥ a)", "relative_intensity": 0, "raman_active": true, "kinetic_energy": "O 79%"}, {"frequency_cm-1": 126, "symmetry": "B1 (∥ c)", "relative_intensity": 1, "raman_active": true, "kinetic_energy": "O 71%, Pr 17%"}, {"frequency_cm-1": 141, "symmetry": "B2 (∥ b)", "relative_intensity": 2, "raman_active": true, "kinetic_energy": "O 54%, Pr 26%, P 20%"}, {"frequency_cm-1": 151, "symmetry": "A", "relative_intensity": null, "raman_active": true, "kinetic_energy": "O 54%, Pr 29%, P 18%"}, {"frequency_cm-1": 156, "symmetry": "A", "relative_intensity": null, "raman_active": true, "kinetic_energy": "O 90%"}, {"frequency_cm-1": 163, "symmetry": "B2 (∥ b)", "relative_intensity": 0, "raman_active": true, "kinetic_energy": "O 91%"}, {"frequency_cm-1": 169, "symmetry": "B3 (∥ a)", "relative_intensity": 9, "raman_active": true, "kinetic_energy": "O 61%, Pr 28%"}, {"frequency_cm-1": 199, "symmetry": "B1 (∥ c)", "relative_intensity": 0, "raman_active": true, "kinetic_energy": "O 57%, Pr 35%"}, {"frequency_cm-1": 208, "symmetry": "B2 (∥ b)", "relative_intensity": 11, "raman_active": true, "kinetic_energy": "O 59%, Pr 32%"}, {"frequency_cm-1": 222, "symmetry": "B1 (∥ c)", "relative_intensity": 10, "raman_active": true, "kinetic_energy": "O 73%"}, {"frequency_cm-1": 222, "symmetry": "B3 (∥ a)", "relative_intensity": 13, "raman_active": true, "kinetic_energy": "O 77%, Pr 19%"}, {"frequency_cm-1": 223, "symmetry": "B2 (∥ b)", "relative_intensity": 3, "raman_active": true, "kinetic_energy": "O 61%, Pr 23%, P 15%"}, {"frequency_cm-1": 229, "symmetry": "A", "relative_intensity": null, "raman_active": true, "kinetic_energy": "O 77%"}, {"frequency_cm-1": 241, "symmetry": "A", "relative_intensity": null, "raman_active": true, "kinetic_energy": "O 82%, P 15%"}, {"frequency_cm-1": 268, "symmetry": "B3 (∥ a)", "relative_intensity": 2, "raman_active": true, "kinetic_energy": "O 96%"}, {"frequency_cm-1": 274, "symmetry": "B1 (∥ c)", "relative_intensity": 0, "raman_active": true, "kinetic_energy": "O 86%"}, {"frequency_cm-1": 276, "symmetry": "B2 (∥ b)", "relative_intensity": 0, "raman_active": true, "kinetic_energy": "O 75%, P 23%"}, {"frequency_cm-1": 287, "symmetry": "A", "relative_intensity": null, "raman_active": true, "kinetic_energy": "O 90%"}, {"frequency_cm-1": 292, "symmetry": "B3 (∥ a)", "relative_intensity": 0, "raman_active": true, "kinetic_energy": "O 80%, P 20%"}, {"frequency_cm-1": 320, "symmetry": "B2 (∥ b)", "relative_intensity": 0, "raman_active": true, "kinetic_energy": "O 90%"}, {"frequency_cm-1": 337, "symmetry": "A", "relative_intensity": null, "raman_active": true, "kinetic_energy": "O 88%"}, {"frequency_cm-1": 340, "symmetry": "B1 (∥ c)", "relative_intensity": 2, "raman_active": true, "kinetic_energy": "O 88%"}, {"frequency_cm-1": 342, "symmetry": "B3 (∥ a)", "relative_intensity": 0, "raman_active": true, "kinetic_energy": "O 85%, P 15%"}, {"frequency_cm-1": 352, "symmetry": "B3 (∥ a)", "relative_intensity": 0, "raman_active": true, "kinetic_energy": "O 92%"}, {"frequency_cm-1": 355, "symmetry": "A", "relative_intensity": null, "raman_active": true, "kinetic_energy": "O 86%"}, {"frequency_cm-1": 362, "symmetry": "B2 (∥ b)", "relative_intensity": 0, "raman_active": true, "kinetic_energy": "O 91%"}, {"frequency_cm-1": 378, "symmetry": "B1 (∥ c)", "relative_intensity": 0, "raman_active": true, "kinetic_energy": "O 87%"}, {"frequency_cm-1": 402, "symmetry": "B2 (∥ b)", "relative_intensity": 0, "raman_active": true, "kinetic_energy": "O 85%"}, {"frequency_cm-1": 434, "symmetry": "A", "relative_intensity": null, "raman_active": true, "kinetic_energy": "O 95%"}, {"frequency_cm-1": 450, "symmetry": "B1 (∥ c)", "relative_intensity": 16, "raman_active": true, "kinetic_energy": "O 57%, P 43%"}, {"frequency_cm-1": 461, "symmetry": "B1 (∥ c)", "relative_intensity": 0, "raman_active": true, "kinetic_energy": "O 62%, P 36%"}, {"frequency_cm-1": 462, "symmetry": "B2 (∥ b)", "relative_intensity": 25, "raman_active": true, "kinetic_energy": "O 58%, P 41%"}, {"frequency_cm-1": 463, "symmetry": "A", "relative_intensity": null, "raman_active": true, "kinetic_energy": "O 80%, P 19%"}, {"frequency_cm-1": 466, "symmetry": "B3 (∥ a)", "relative_intensity": 5, "raman_active": true, "kinetic_energy": "O 79%, P 21%"}, {"frequency_cm-1": 491, "symmetry": "B1 (∥ c)", "relative_intensity": 4, "raman_active": true, "kinetic_energy": "O 65%, P 34%"}, {"frequency_cm-1": 496, "symmetry": "B3 (∥ a)", "relative_intensity": 7, "raman_active": true, "kinetic_energy": "O 76%, P 24%"}, {"frequency_cm-1": 517, "symmetry": "B3 (∥ a)", "relative_intensity": 18, "raman_active": true, "kinetic_energy": "O 67%, P 32%"}, {"frequency_cm-1": 526, "symmetry": "B2 (∥ b)", "relative_intensity": 0, "raman_active": true, "kinetic_energy": "O 69%, P 30%"}, {"frequency_cm-1": 530, "symmetry": "A", "relative_intensity": null, "raman_active": true, "kinetic_energy": "O 76%, P 24%"}, {"frequency_cm-1": 555, "symmetry": "B2 (∥ b)", "relative_intensity": 6, "raman_active": true, "kinetic_energy": "O 72%, P 27%"}, {"frequency_cm-1": 555, "symmetry": "B3 (∥ a)", "relative_intensity": 8, "raman_active": true, "kinetic_energy": "O 75%, P 25%"}, {"frequency_cm-1": 557, "symmetry": "A", "relative_intensity": null, "raman_active": true, "kinetic_energy": "O 73%, P 27%"}, {"frequency_cm-1": 565, "symmetry": "B1 (∥ c)", "relative_intensity": 9, "raman_active": true, "kinetic_energy": "O 74%, P 26%"}, {"frequency_cm-1": 676, "symmetry": "B3 (∥ a)", "relative_intensity": 1, "raman_active": true, "kinetic_energy": "P 54%, O 46%"}, {"frequency_cm-1": 682, "symmetry": "A", "relative_intensity": null, "raman_active": true, "kinetic_energy": "O 51%, P 49%"}, {"frequency_cm-1": 707, "symmetry": "B2 (∥ b)", "relative_intensity": 0, "raman_active": true, "kinetic_energy": "P 53%, O 47%"}, {"frequency_cm-1": 741, "symmetry": "A", "relative_intensity": null, "raman_active": true, "kinetic_energy": "P 63%, O 37%"}, {"frequency_cm-1": 764, "symmetry": "B1 (∥ c)", "relative_intensity": 16, "raman_active": true, "kinetic_energy": "P 62%, O 38%"}, {"frequency_cm-1": 804, "symmetry": "B2 (∥ b)", "relative_intensity": 2, "raman_active": true, "kinetic_energy": "P 68%, O 32%", "motion": "stretches P–O"}, {"frequency_cm-1": 939, "symmetry": "B1 (∥ c)", "relative_intensity": 32, "raman_active": true, "kinetic_energy": "O 87%", "motion": "stretches P–O"}, {"frequency_cm-1": 991, "symmetry": "B3 (∥ a)", "relative_intensity": 32, "raman_active": true, "kinetic_energy": "O 81%, P 19%", "motion": "stretches P–O"}, {"frequency_cm-1": 998, "symmetry": "B2 (∥ b)", "relative_intensity": 75, "raman_active": true, "kinetic_energy": "O 80%, P 20%", "motion": "stretches P–O"}, {"frequency_cm-1": 1048, "symmetry": "B1 (∥ c)", "relative_intensity": 28, "raman_active": true, "kinetic_energy": "O 78%, P 22%", "motion": "stretches P–O"}, {"frequency_cm-1": 1050, "symmetry": "A", "relative_intensity": null, "raman_active": true, "kinetic_energy": "O 80%, P 20%", "motion": "stretches P–O"}, {"frequency_cm-1": 1074, "symmetry": "B3 (∥ a)", "relative_intensity": 4, "raman_active": true, "kinetic_energy": "O 97%", "motion": "stretches P–O"}, {"frequency_cm-1": 1089, "symmetry": "A", "relative_intensity": null, "raman_active": true, "kinetic_energy": "O 82%, P 18%", "motion": "stretches P–O"}, {"frequency_cm-1": 1105, "symmetry": "B3 (∥ a)", "relative_intensity": 64, "raman_active": true, "kinetic_energy": "O 70%, P 30%", "motion": "stretches P–O"}, {"frequency_cm-1": 1131, "symmetry": "B1 (∥ c)", "relative_intensity": 10, "raman_active": true, "kinetic_energy": "O 83%, P 17%", "motion": "stretches P–O"}, {"frequency_cm-1": 1146, "symmetry": "B1 (∥ c)", "relative_intensity": 57, "raman_active": true, "kinetic_energy": "O 58%, P 42%", "motion": "stretches P–O"}, {"frequency_cm-1": 1157, "symmetry": "B3 (∥ a)", "relative_intensity": 8, "raman_active": true, "kinetic_energy": "O 77%, P 23%", "motion": "stretches P–O"}, {"frequency_cm-1": 1165, "symmetry": "B2 (∥ b)", "relative_intensity": 1, "raman_active": true, "kinetic_energy": "O 65%, P 35%", "motion": "stretches P–O"}, {"frequency_cm-1": 1174, "symmetry": "B2 (∥ b)", "relative_intensity": 2, "raman_active": true, "kinetic_energy": "O 68%, P 32%", "motion": "stretches P–O"}, {"frequency_cm-1": 1201, "symmetry": "A", "relative_intensity": null, "raman_active": true, "kinetic_energy": "O 71%, P 29%", "motion": "stretches P–O"}, {"frequency_cm-1": 1266, "symmetry": "B3 (∥ a)", "relative_intensity": 57, "raman_active": true, "kinetic_energy": "O 55%, P 45%", "motion": "stretches P–O"}, {"frequency_cm-1": 1273, "symmetry": "B1 (∥ c)", "relative_intensity": 1, "raman_active": true, "kinetic_energy": "O 55%, P 45%", "motion": "stretches P–O"}, {"frequency_cm-1": 1276, "symmetry": "A", "relative_intensity": null, "raman_active": true, "kinetic_energy": "O 55%, P 45%", "motion": "stretches P–O"}, {"frequency_cm-1": 1280, "symmetry": "B2 (∥ b)", "relative_intensity": 100, "raman_active": true, "kinetic_energy": "O 55%, P 45%", "motion": "stretches P–O"}]}, "structure": {"cell": {"a": 8.601, "b": 11.269, "c": 7.361}, "sites": [["Pr", "4a", 0.1241, 0, 0], ["P", "4a", 0.7482, 0, 0], ["P", "8c", 0.009, 0.3259, 0.5475], ["O", "4b", 0, 0.6233, 0.25], ["O", "8c", 0.0213, 0.1968, 0.9583], ["O", "8c", 0.1387, 0.3914, 0.0421], ["O", "8c", 0.1527, 0.3731, 0.4631], ["O", "8c", 0.1539, 0.0196, 0.3333]], "relaxed_in": "r²SCAN", "starting_structure": "a measured one from the Crystallography Open Database"}, "ground_state": {"method": "r²SCAN", "program": "our DFT code", "energy_above_hull_meV_per_atom": 0, "magnetic_order_without_4f_moments": "none"}, "notes_on_the_results": {"notes": ["The Born charges, as means over directions and each element's atoms, are 4.26 for Pr, 3.73 for P and −1.72 for O. A line's dipole needn't follow from the mean Born charges, since their principal values run from −3.34 to −0.90 for O.", "The remaining notes are on the crystal's structure and ground state.", "Learned potentials relaxed some other structures of this formula and put them higher, and DFT didn't calculate them, so one may still be lower."]}, "run_times": {"this_property": ["Our DFT code, r²SCAN DFPT Γ-point phonons, permittivity and Born charges with their ground state (26 atoms, 36 k-points, 48-point k-mesh for the field's response in a reduced basis): 10 min on 16 vCPUs (AMD EPYC)."]}}